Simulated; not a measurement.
{"formula": "Li3Hg", "space_group": "Fm-3m", "property": "phonon-limited electrical resistivity", "method": {"name": "Harmonic phonons and their coupling to the electrons by linear response in PBEsol, with spin–orbit coupling, and then the Boltzmann equation, whose result our own script scales to the converged plasma energy", "program": "dft", "known_error": "In our tests on 16 heavy metals it gave 0.6 to 1.3 times the measured resistivities, and typically 0.85 times."}, "notes": ["The mesh of phonons stands for a supercell 14 Å wide. The electrons' smearing of 0.4 eV, with which the phonons were calculated, can hide a weak charge-density wave. For the sums over the Fermi surface, the phonons and their coupling were interpolated onto a much denser mesh.", "The wire is a square one along an edge of the cubic cell, whose walls scatter every electron diffusely. Wires in other directions may differ: in our two tests on cubic metals, they gave up to 7% more in NiAl, and about twice as much in ReO₃.", "In our tests on 19 superconductors, which were without spin–orbit coupling, λ in PBEsol missed the value inferred from experiment by a factor of 1.4 on average.", "It's in PBEsol since we don't run r²SCAN's linear response with spin–orbit coupling."], "caution": "Some of these results are doubtful; see the notes after them.", "values": {"resistivity_300K_microohm_cm": 22, "resistivity_rise_300K_percent_per_K": 0.36, "resistivity_77K_microohm_cm": 4.2, "resistivity_of_8nm_wire_along_best_of_three_axes_300K_microohm_cm": 34, "current_weighted_mean_free_path_300K_nm": 4.9, "drude_lifetime_300K_fs": 5.6, "electronic_thermal_conductivity_by_wiedemann_franz_300K_W_per_m_K": 33, "plasma_energy_eV": 6.3, "root_mean_square_fermi_speed_1e6_m_per_s": 0.78, "states_of_both_spins_at_fermi_level_per_eV_per_atom": 0.42, "electron_phonon_coupling_lambda": 0.73, "transport_electron_phonon_coupling": 0.78, "phonon_energy_below_which_half_of_the_transport_coupling_lies_meV": 5.4, "phonon_energy_below_which_half_of_the_resistivity_at_77K_lies_meV": 4.9}, "structure": {"cell": {"a": 6.504}, "sites": [["Li", "4a", 0, 0, 0], ["Li", "8c", 0.25, 0.25, 0.25], ["Hg", "4b", 0.5, 0.5, 0.5]], "relaxed_in": "r²SCAN", "starting_structure": "a measured one from the Crystallography Open Database"}, "ground_state": {"method": "r²SCAN", "program": "dft", "energy_above_hull_meV_per_atom": 0, "magnetic_order": "none"}, "notes_on_the_results": {"notes": ["The values aren't for the structure given, but for the one to which it relaxes again in PBEsol without spin–orbit coupling, where its volume is 2.4% smaller.", "In μΩ cm, the resistivity is 1207 times the transport coupling, λ_tr, over the square of the plasma energy in eV, times 0.96 for how fully 300 K excites the phonons, and times 0.97 for the rest: the current favours the states that scatter least, and the bands change within kT of the Fermi level. The rise with temperature and the value at 77 K are by Ziman's formula, which at 77 K lay 10 to 80% above the full Boltzmann equation in our tests.", "The mean free path isn't scaled to the converged plasma energy, and its convergence with the mesh for the Fermi surface wasn't checked. With an eighth of the points on the mesh for the Fermi surface, the resistivity comes out within 1%, and the wire's differs by under 1%. The full mesh's density of states is within 3% of the converged one. The phonons' own mesh wasn't refined. The phonons were calculated directly at none of the wavevectors that would double the primitive cell, so an instability there could be missed."]}, "run_times": {"this_property": ["PBEsol single point (4 atoms, 5×5×5 k-mesh): 5 s on 4 vCPUs (AMD EPYC).", "PBEsol relaxation, 2 runs (4 atoms): 6 s (8×8×8 k-mesh, 4 steps) and 10 s (15×15×15 k-mesh, 5 steps) on 4 vCPUs (AMD EPYC).", "PBEsol+SOC DFPT electron–phonon coupling with its ground state, Boltzmann resistivity and Eliashberg equations (4 atoms, 9×9×9 k-mesh, 3×3×3 q-mesh, 26×26×26 fine k- and q-mesh): 5.7 min on 60 vCPUs (Intel Xeon).", "Together these used 5.7 vCPU-hours."]}}